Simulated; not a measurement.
{"material": "amorphous Hf₆₂Y₂₃Zr₁₅ oxide", "family": "amorphous high-κ oxides", "design": {"base": "Hf", "second": "Zr", "second_percent": 15, "third": "Y", "third_percent": 23, "fourth": null, "fourth_percent": 0, "nitrogen": 0}, "nominal_atomic_percent": {"Hf": 21.49, "O": 65.34, "Y": 7.97, "Zr": 5.2}, "method": "One cell of this glass, which learned potentials quenched from the melt and DFT then relaxed. One cell's values scatter about the glass's. Springs kept the hot anions from pairing. So fast a quench leaves more disorder than a real glass has, and the composition may really crystallise or unmix. VASP then calculated the cells in r²SCAN+rVV10 at one k-point, without spin. A cell counts as relaxed if no force is over 0.15 eV/Å. A learned potential proposes how the ions follow a strain or a field, and directions in which it slides are pinned. That can leave one cell's modulus a fifth too high. The moduli are Voigt's averages, an upper bound. Neighbours are counted within 1.32 times the cation's usual distance to its three nearest anions, and their means are over the cations. The mean bond length averages each kind of bond's median. The formation energy is from the elements' crystals and molecules, whose runs had their own cutoff and k-meshes, with no correction. The electrons' responses are plain r²SCAN's. The spectrum is of independent electrons on a finer mesh, with the empty bands raised by HSE06's shift. Tauc's line is fitted where α is 30,000 to 200,000 per cm, and no gap is given where it ends well below the cells' lowest transitions. The index is at 633 nm, from ε∞ in a finite field, with that spectrum's dispersion.", "check_against_measurements": {"summary": "Against measurements on dense films and bulk glasses of oxides and oxynitrides, this method's mean error, and its root-mean-square error in a change, were: density 1% low and 5% (45 cases); Young's modulus 18% low and 21% (29 cases); index 1% high and 3% (34 cases); dielectric constant κ 3% low and 37% (76 cases); Tauc gap 13% low and 23% (31 cases, and 1 with no value). Over amorphous materials of all sorts, they were 1% high and 2% for 50 bond lengths, and 1% high and 13% for 53 coordination numbers. No formation energy or thermal conductivity was compared.", "properties": {"density": {"bar": "met", "least_change_taken_as_resolved": "12%"}, "Young's modulus": {"bar": "missed, with an error in a change of 21% (23% among films), against a bar of 11% and 64% for predicting no change", "least_change_taken_as_resolved": "26%"}, "refractive index": {"bar": "missed, with an error in a change of 4.1% among films, against a bar of 3.5% and 19% for predicting no change", "least_change_taken_as_resolved": "7%"}, "dielectric constant κ": {"bar": "missed, with an error in a change of 37% (45% among films), against a bar of 15% and 90% for predicting no change", "least_change_taken_as_resolved": "57%"}, "Tauc gap": {"bar": "missed, with an error in a change of 23%, against a bar of 9% and 39% for predicting no change", "least_change_taken_as_resolved": "26%"}, "mean bond length": {"bar": "missed, with an error in a change of 2.7% among films, against a bar of 2% and 22% for predicting no change", "least_change_taken_as_resolved": "4%"}, "mean coordination number": {"bar": "missed, with an error in a change of 13% (15% among films), against a bar of 10% and 69% for predicting no change", "least_change_taken_as_resolved": "17%"}}}, "atoms_in_the_cell": {"Hf": 21, "O": 64, "Y": 8, "Zr": 5}, "density_g_per_cm3": 7.775, "youngs_modulus_gpa": 126.059, "mean_coordination": 6.382, "mean_bond_length_angstrom": 2.164, "formation_energy_ev_per_atom": -3.747, "static_dielectric_constant": 19.657, "refractive_index": 2.067, "tauc_gap_ev": 5.455, "bulk_modulus_gpa": 79.781, "shear_modulus_gpa": 50.968, "electronic_dielectric_constant": 4.148, "hse06_gap_between_levels_at_gamma_ev": 5.332, "failures": [], "structure_from_the_learned_potential": {"cubic_cell_side_angstrom": 10.858, "positions_angstrom": {"Hf": [[1.352, 1.315, 6.087], [1.286, 7.255, 8.598], [9.95, 1.266, 3.639], [3.3, 5.179, 0.006], [9.45, 8.861, 1.572], [1.442, 10.066, 3.492], [3.187, 4.567, 7.302], [9.21, 0.489, 7.158], [7.297, 0.582, 1.917], [0.36, 10.686, 9.712], [0.862, 3.324, 9.094], [3.254, 5.081, 3.361], [6.17, 6.067, 5.08], [5.845, 1.956, 7.194], [9.416, 5.972, 10.611], [3.403, 10.408, 8.647], [2.216, 7.082, 5.429], [8.992, 3.751, 6.395], [4.702, 8.229, 3.245], [3.96, 10.269, 0.95], [4.188, 1.782, 3.396]], "O": [[6.536, 2.946, 9.16], [1.563, 5.135, 8.617], [8.091, 10.066, 0.553], [0.322, 0.541, 7.668], [4.97, 1.787, 5.283], [8.071, 7.534, 0.6], [8.135, 5.175, 7.653], [0.615, 0.639, 2.34], [10.755, 9.24, 0.16], [7.363, 4.321, 5.151], [2.622, 4.961, 5.464], [1.989, 2.883, 7.338], [5.797, 0.24, 0.378], [4.247, 5.294, 8.977], [6.781, 8.619, 8.636], [4.158, 6.652, 4.591], [8.265, 2.006, 1.106], [2.767, 8.869, 4.67], [2.777, 9.1, 2.079], [8.134, 4.874, 2.38], [7.75, 4.905, 10.387], [2.986, 6.82, 7.374], [5.497, 8.654, 1.42], [2.685, 3.286, 10.337], [7.972, 1.731, 3.789], [6.336, 0.008, 6.663], [2.431, 0.013, 10.387], [2.773, 3.156, 3.232], [5.266, 4.461, 3.602], [7.861, 2.075, 6.977], [9.14, 0.447, 9.119], [5.027, 4.359, 0.569], [6.344, 6.977, 3.278], [4.74, 10.546, 3.104], [4.453, 9.181, 9.985], [5.117, 3.89, 7.091], [8.806, 9.437, 6.778], [9.973, 5.227, 5.43], [3.446, 1.345, 1.447], [10.447, 4.257, 10.535], [0.154, 10.809, 4.914], [10.169, 6.927, 9.013], [5.864, 6.772, 10.094], [4.427, 9.115, 7.385], [10.602, 3.075, 2.936], [3.886, 6.485, 1.914], [2.461, 7.032, 10.309], [2.563, 0.802, 4.418], [2.766, 0.242, 6.902], [5.767, 6.592, 7.149], [1.921, 4.911, 1.517], [10.16, 2.118, 5.623], [0.171, 8.653, 2.902], [0.636, 7.451, 6.602], [7.707, 7.28, 5.571], [4.6, 1.206, 8.666], [10.305, 6.638, 1.441], [5.849, 2.155, 2.248], [1.5, 6.333, 3.649], [1.558, 9.239, 8.68], [10.002, 3.195, 8.103], [8.877, 10.415, 2.86], [5.625, 8.786, 4.958], [0.313, 1.752, 10.361]], "Y": [[10.295, 5.167, 3.234], [1.572, 7.329, 1.563], [4.887, 2.286, 10.691], [9.396, 6.976, 6.793], [8.732, 2.622, 9.99], [1.433, 2.546, 1.435], [6.355, 6.043, 1.31], [4.305, 10.441, 5.495]], "Zr": [[7.086, 3.477, 3.293], [4.627, 7.473, 8.6], [6.415, 4.981, 8.751], [6.798, 8.915, 6.646], [6.633, 8.961, 10.59]]}}, "structure_relaxed_by_dft": {"cubic_cell_side_angstrom": 10.825, "positions_angstrom": {"Hf": [[1.339, 1.317, 6.061], [1.281, 7.23, 8.559], [9.888, 1.251, 3.627], [3.298, 5.175, 0.009], [9.417, 8.822, 1.582], [1.434, 10.044, 3.475], [3.182, 4.556, 7.271], [9.164, 0.493, 7.143], [7.238, 0.542, 1.943], [0.345, 10.649, 9.682], [0.869, 3.302, 9.068], [3.24, 5.07, 3.345], [6.149, 6.004, 5.071], [5.831, 1.951, 7.171], [9.383, 5.942, 10.594], [3.379, 10.371, 8.604], [2.22, 7.072, 5.407], [8.976, 3.749, 6.387], [4.699, 8.208, 3.233], [3.946, 10.242, 0.932], [4.171, 1.796, 3.377]], "O": [[6.508, 2.919, 9.131], [1.561, 5.121, 8.592], [8.075, 10.039, 0.569], [0.311, 0.552, 7.648], [4.945, 1.798, 5.272], [8.048, 7.506, 0.585], [8.111, 5.167, 7.632], [0.583, 0.633, 2.32], [10.743, 9.208, 0.18], [7.364, 4.282, 5.112], [2.61, 4.948, 5.434], [1.991, 2.873, 7.312], [5.783, 0.232, 0.368], [4.233, 5.271, 8.949], [6.763, 8.57, 8.598], [4.15, 6.632, 4.578], [8.245, 1.993, 1.171], [2.779, 8.851, 4.638], [2.774, 9.086, 2.071], [8.127, 4.879, 2.358], [7.729, 4.868, 10.357], [2.984, 6.793, 7.344], [5.489, 8.621, 1.408], [2.676, 3.28, 10.31], [7.902, 1.687, 3.811], [6.337, 0.018, 6.639], [2.429, 0.041, 10.343], [2.74, 3.157, 3.225], [5.253, 4.433, 3.581], [7.841, 2.084, 6.97], [9.113, 0.429, 9.106], [5.021, 4.344, 0.562], [6.325, 6.944, 3.283], [4.773, 10.531, 3.072], [4.443, 9.16, 9.948], [5.12, 3.901, 7.044], [8.79, 9.393, 6.771], [9.964, 5.22, 5.427], [3.416, 1.338, 1.452], [10.439, 4.242, 10.526], [0.154, 10.776, 4.896], [10.145, 6.901, 9.008], [5.842, 6.745, 10.069], [4.421, 9.09, 7.348], [10.539, 3.066, 2.949], [3.88, 6.466, 1.894], [2.473, 7.026, 10.259], [2.563, 0.801, 4.382], [2.735, 0.225, 6.86], [5.743, 6.559, 7.113], [1.909, 4.912, 1.515], [10.118, 2.107, 5.61], [0.169, 8.626, 2.903], [0.637, 7.444, 6.58], [7.677, 7.245, 5.544], [4.565, 1.206, 8.62], [10.274, 6.632, 1.444], [5.822, 2.153, 2.213], [1.503, 6.338, 3.631], [1.543, 9.218, 8.651], [9.966, 3.181, 8.096], [8.827, 10.353, 2.885], [5.621, 8.779, 4.926], [0.299, 1.746, 10.339]], "Y": [[10.271, 5.169, 3.232], [1.566, 7.322, 1.542], [4.852, 2.277, 10.648], [9.363, 6.974, 6.784], [8.716, 2.61, 10.004], [1.401, 2.551, 1.436], [6.343, 6.027, 1.317], [4.298, 10.421, 5.465]], "Zr": [[7.085, 3.444, 3.244], [4.619, 7.451, 8.574], [6.391, 4.955, 8.73], [6.776, 8.874, 6.606], [6.617, 8.936, 10.548]]}}, "run_times": ["melt and quench on the learned potential PET-MAD-S 1.6 (with VASP's single points, to correct its pressure), 6 runs (98 to 104 atoms): 5,106 to 13,746 s each on 4 vCPUs (AMD EPYC, Intel Xeon).", "r²SCAN+rVV10 relaxation in VASP, 6 runs (98 to 104 atoms): 278 to 413 s each on 16 vCPUs (AMD EPYC, Intel Xeon).", "r²SCAN response to a field in VASP, 4 runs (98 to 101 atoms): 1,127 to 1,683 s each on 16 vCPUs (AMD EPYC, Intel Xeon).", "r²SCAN+rVV10 force constants in VASP, 4 runs (98 to 101 atoms): 538 to 784 s each on 16 vCPUs (AMD EPYC, Intel Xeon).", "r²SCAN+rVV10 elastic constants in VASP, 6 runs (98 to 104 atoms): 872 to 1,500 s each on 16 vCPUs (AMD EPYC, Intel Xeon).", "HSE06 levels in VASP, 4 runs (98 to 101 atoms): 173 to 401 s each on 16 vCPUs (AMD EPYC, Intel Xeon).", "r²SCAN optical spectrum in VASP, 4 runs (98 to 101 atoms): 646 to 972 s each on 16 vCPUs (AMD EPYC, Intel Xeon)."]}